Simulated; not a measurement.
{"material": "amorphous SiO₂/largely crystalline HfO₂ with an oxide layer of 50% Ca and 50% Sm", "family": "dipole layers between amorphous silica and largely crystalline hafnia", "design": {"dopant": "Sm", "codopant": "Ca", "share": 50}, "added_cations_1e14_per_cm2": {"Ca": 3.63, "Sm": 3.63}, "method": "Learned potentials made this structure. NEP89 quenched the two films, and PET-MAD relaxed them, and then, with every mass set to 25 u, melted the middle of the stack at 5000 K, held it at 3200 K for 4.5 ps, cooled it to 1400 K in 9 ps and then to 100 K, and relaxed it. r²SCAN in our DFT code at 500 eV (PAW, Γ point, dipole correction) then relaxed it for up to 12 steps, towards 0.12 eV/Å. Atoms tagged 0 stayed where the potentials put them, and those tagged 2 moved as one body. The undoped stacks' and crystalline oxides' values were calculated beforehand in our DFT code, with the same PAW files. A threshold shift is the vacuum step of a blank, which is the same stack with a layer of HfO₂, less this stack's. The learned potential is poor for open 4f shells, so it melted Y in place of Sm, and only the DFT relaxation tells the two apart. There Sm is trivalent, with its 4f electrons held in the core, so their levels are left out of the gap.", "check_against_measurements": "This method missed its check: for six elements, differences between mean shifts were 0.32 V off, where 0.25 was allowed and predicting no change gives 0.44. That supports a large change's direction, and not its size. The other quantities are unchecked. No measured shift was compared for Ca. No measured shift was compared for Sm.", "limits": "There is no silicon channel, gate metal or fixed charge, and the layer was put at the interface by hand. The potentials have no explicit long-range electrostatics. PET-MAD's energies favour large dipoles more than r²SCAN's do, so it probably exaggerates differences between layers. The slab's free faces can set its gap. The melt's height is fixed by an assumed volume for each oxide, which the added thickness mostly repeats.", "note": "This is one small glass. Its step scatters from glass to glass by 0.6 to 1.2 V, depending on the layer, so only the mean of many is a prediction. A state's shares are as our DFT code divides it among the atoms, and another division would give other shares.", "caution": "Some of these results are doubtful; see the notes after them.", "zero_of_the_shifts": "The blank only adds HfO₂ to HfO₂, which should shift nothing, yet its vacuum step lies 0.26 ± 0.05 V from that of the stack with no layer, for an unknown cause. So the zero of these shifts is unsure by about that much, and those from the blank were mostly more negative than the measured ones.", "threshold_shift_of_all_cells_V": {"mean": -0.645, "standard_error": 0.078, "cells": 128, "mean_from_the_stack_with_no_layer": -0.38}, "r2SCAN": {"vacuum_step_hafnia_less_silica_eV": -1.021, "slab_gap_eV": 4.23, "highest_filled_state_shares": {"O": 0.94, "Si": 0.04, "Hf": 0.0, "Ca": 0.01, "Sm": 0.0}, "lowest_empty_state_shares": {"O": 0.39, "Si": 0.0, "Hf": 0.61, "Ca": 0.0, "Sm": 0.0}, "threshold_shift_V": -0.606, "largest_force_left_eV_per_angstrom": 0.265, "dopants": {"Ca": {"effective_coordination_number": 4.56, "oxygen_bond_angstrom": 2.294, "share_of_its_oxygens_on_Si": 0.79, "share_of_its_oxygens_on_Hf": 0.32}, "Sm": {"effective_coordination_number": 5.68, "oxygen_bond_angstrom": 2.347, "share_of_its_oxygens_on_Si": 0.5, "share_of_its_oxygens_on_Hf": 0.64}}, "Si_O_Si_bridges": 40, "oxygens_on_one_Si": 16, "O_O_bonds": 0}, "structure_from_the_learned_potentials": {"cell_angstrom": [10.5, 10.5, 29.0], "elements": "O O O Si O Si Si Si O O O O O O Si O Si Si O O O O O O Si O Si O O Si Si Si O Si O O O Si Si O O O O O O O O Si O O O Si O Si O O O O O O Si O Si O Si O Si O Si O Si O O O O O O O Hf O O O O O O Hf Hf Hf O Hf O Hf O O Hf O O O O O O O O O O Hf O O Hf O O O O Hf O Hf Hf O O O O Hf O Hf O O Hf O O O Hf Hf O O Hf Hf Hf Hf O Hf Hf O O Hf Ca Sm O O Ca Ca O Sm Sm O O O O O O Sm Ca O", "tags": "101000111111111001111000110001010101111100111011101011100000001001110000112112112122122211111222121211211222112211112222212112211111212222212221111111111111111111", "positions_angstrom": [[5.422, 10.458, 12.484], [4.009, 0.845, 5.774], [3.385, 3.485, 10.141], [4.506, 9.771, 5.889], [3.148, 3.468, 6.241], [2.521, 4.906, 6.837], [3.207, 5.063, 9.817], [9.353, 2.928, 9.247], [3.943, 4.281, 16.471], [6.637, 6.205, 13.631], [0.509, 9.614, 18.197], [0.065, 6.914, 11.883], [0.971, 2.691, 12.94], [8.378, 7.996, 12.685], [3.501, 2.704, 16.25], [4.399, 2.02, 8.134], [7.486, 9.611, 6.08], [6.946, 4.215, 10.518], [6.443, 3.939, 12.047], [5.918, 3.745, 9.374], [4.399, 5.918, 10.494], [7.993, 0.663, 5.939], [10.472, 0.589, 6.323], [8.596, 8.468, 5.666], [4.791, 0.12, 10.991], [5.856, 7.749, 11.703], [9.773, 7.464, 6.222], [3.448, 8.718, 5.177], [9.188, 4.302, 8.351], [4.686, 2.707, 9.544], [3.411, 1.947, 6.836], [6.84, 7.715, 13.06], [0.634, 7.739, 5.332], [7.138, 4.674, 13.378], [2.069, 1.305, 7.494], [5.154, 1.693, 10.689], [3.232, 10.332, 11.17], [9.691, 8.37, 11.797], [0.868, 2.988, 14.519], [9.259, 8.466, 10.196], [2.666, 6.396, 6.129], [0.243, 10.16, 8.719], [0.073, 9.616, 12.168], [7.07, 5.83, 10.403], [8.741, 4.788, 13.302], [9.349, 5.873, 6.149], [5.637, 9.821, 9.823], [1.567, 7.076, 11.191], [1.327, 8.007, 9.855], [8.902, 1.745, 8.217], [8.313, 3.37, 10.451], [9.834, 4.478, 6.862], [1.819, 5.548, 10.527], [8.923, 1.036, 14.546], [0.188, 2.661, 10.053], [1.863, 9.152, 7.018], [10.144, 7.732, 7.798], [6.03, 9.548, 5.307], [9.42, 3.087, 6.057], [0.948, 4.583, 7.011], [9.185, 1.55, 6.617], [3.348, 5.159, 8.195], [5.746, 6.792, 10.342], [7.209, 9.273, 7.643], [2.166, 7.961, 5.903], [4.687, 1.689, 15.823], [10.48, 8.58, 9.134], [6.392, 8.697, 14.275], [1.078, 0.036, 7.379], [4.611, 9.432, 7.486], [5.838, 8.989, 8.441], [5.655, 7.423, 8.829], [7.436, 1.074, 15.431], [6.045, 5.933, 18.159], [1.712, 4.236, 23.77], [6.022, 9.38, 17.641], [9.256, 6.109, 18.589], [4.151, 0.727, 23.82], [9.743, 0.768, 18.594], [0.993, 7.643, 19.973], [1.748, 2.49, 21.813], [8.338, 0.681, 20.026], [1.711, 0.736, 23.767], [6.964, 7.731, 23.771], [0.809, 4.618, 14.837], [5.589, 4.23, 22.297], [0.341, 4.233, 22.295], [8.257, 5.98, 23.395], [0.468, 2.362, 18.209], [7.159, 2.48, 19.735], [3.939, 7.46, 16.135], [1.766, 5.738, 19.668], [0.516, 4.168, 20.203], [4.154, 4.229, 23.821], [5.589, 0.729, 22.298], [9.402, 0.732, 23.823], [8.502, 9.798, 17.779], [1.75, 9.481, 21.812], [9.205, 9.984, 14.95], [9.405, 4.231, 23.82], [8.436, 8.005, 19.685], [8.452, 2.318, 18.1], [9.72, 2.484, 22.005], [5.761, 2.693, 18.259], [6.501, 3.71, 14.471], [8.255, 9.479, 23.396], [9.725, 9.484, 22.007], [4.472, 2.479, 22.007], [7.131, 9.499, 19.617], [3.108, 4.11, 19.894], [6.999, 5.982, 21.811], [9.723, 5.982, 22.001], [3.011, 0.781, 19.822], [4.62, 4.404, 18.592], [5.88, 7.81, 20.055], [9.739, 4.112, 18.259], [8.254, 2.481, 23.397], [4.474, 9.478, 22.004], [7.0, 9.476, 21.814], [6.964, 4.233, 23.767], [1.713, 7.73, 23.764], [7.532, 9.401, 15.918], [1.75, 5.978, 21.808], [9.734, 7.939, 17.841], [3.467, 9.076, 18.585], [4.474, 5.979, 22.004], [0.338, 0.735, 22.297], [5.822, 0.676, 20.06], [0.542, 0.733, 20.204], [5.826, 4.279, 20.227], [1.867, 9.553, 19.686], [1.907, 2.448, 19.632], [9.405, 7.729, 23.817], [8.278, 4.207, 19.768], [0.341, 7.73, 22.292], [5.592, 7.728, 22.297], [3.005, 5.978, 23.393], [3.004, 2.481, 23.396], [4.154, 7.728, 23.821], [7.441, 6.126, 19.69], [3.005, 9.478, 23.395], [6.997, 2.48, 21.814], [6.961, 0.73, 23.767], [4.746, 7.679, 17.875], [3.912, 8.864, 13.179], [2.304, 5.951, 16.272], [8.851, 4.481, 16.515], [8.336, 7.632, 16.324], [7.058, 3.087, 16.461], [1.127, 0.91, 11.349], [0.443, 7.161, 16.402], [6.244, 1.696, 13.538], [9.478, 5.938, 15.163], [8.336, 1.443, 13.109], [10.081, 2.07, 15.088], [2.655, 7.446, 12.251], [1.124, 5.029, 17.903], [3.14, 2.365, 17.837], [2.214, 2.497, 15.305], [4.537, 0.655, 18.241], [10.41, 4.257, 11.769], [3.4, 6.228, 18.503]]}, "structure_after_r2SCAN": {"cell_angstrom": [10.5, 10.5, 29.0], "elements": "O O O Si O Si Si Si O O O O O O Si O Si Si O O O O O O Si O Si O O Si Si Si O Si O O O Si Si O O O O O O O O Si O O O Si O Si O O O O O O Si O Si O Si O Si O Si O Si O O O O O O O Hf O O O O O O Hf Hf Hf O Hf O Hf O O Hf O O O O O O O O O O Hf O O Hf O O O O Hf O Hf Hf O O O O Hf O Hf O O Hf O O O Hf Hf O O Hf Hf Hf Hf O Hf Hf O O Hf Ca Sm O O Ca Ca O Sm Sm O O O O O O Sm Ca O", "tags": "101000111111111001111000110001010101111100111011101011100000001001110000112112112122122211111222121211211222112211112222212112211111212222212221111111111111111111", "positions_angstrom": [[4.838, 10.24, 12.385], [4.009, 0.845, 5.774], [3.49, 3.465, 10.168], [4.506, 9.771, 5.889], [3.148, 3.468, 6.241], [2.521, 4.906, 6.837], [3.315, 5.03, 9.815], [9.393, 2.921, 9.21], [4.098, 4.053, 15.982], [6.761, 6.077, 13.572], [0.665, 9.424, 17.789], [0.238, 6.891, 11.925], [1.063, 2.467, 12.633], [8.554, 7.795, 12.733], [3.536, 2.52, 15.864], [4.399, 2.02, 8.134], [7.486, 9.611, 6.08], [7.018, 4.148, 10.36], [6.352, 3.954, 11.829], [6.0, 3.603, 9.25], [4.537, 5.844, 10.473], [7.993, 0.663, 5.939], [10.472, 0.589, 6.323], [8.596, 8.468, 5.666], [4.558, 0.036, 10.804], [6.091, 7.641, 11.582], [9.773, 7.464, 6.222], [3.448, 8.718, 5.177], [9.188, 4.302, 8.351], [4.744, 2.624, 9.562], [3.411, 1.947, 6.836], [6.968, 7.57, 12.95], [0.634, 7.739, 5.332], [7.136, 4.526, 13.16], [2.069, 1.305, 7.494], [5.208, 1.603, 10.734], [3.05, 10.558, 10.377], [9.808, 8.307, 11.799], [0.859, 2.82, 14.174], [9.325, 8.371, 10.217], [2.666, 6.396, 6.129], [0.243, 10.16, 8.719], [0.14, 9.584, 12.134], [7.195, 5.746, 10.168], [8.725, 4.578, 12.958], [9.349, 5.873, 6.149], [5.657, 9.784, 9.829], [1.715, 7.102, 11.181], [1.38, 7.976, 9.826], [8.902, 1.745, 8.217], [8.359, 3.267, 10.424], [9.834, 4.478, 6.862], [1.961, 5.558, 10.557], [8.921, 0.833, 14.205], [0.294, 2.721, 9.897], [1.863, 9.152, 7.018], [10.144, 7.732, 7.798], [6.03, 9.548, 5.307], [9.42, 3.087, 6.057], [0.948, 4.583, 7.011], [9.185, 1.55, 6.617], [3.348, 5.159, 8.195], [5.876, 6.707, 10.254], [7.209, 9.273, 7.643], [2.166, 7.961, 5.903], [4.577, 1.377, 15.38], [10.521, 8.56, 9.132], [6.462, 8.612, 14.08], [1.078, 0.036, 7.379], [4.611, 9.432, 7.486], [5.838, 8.989, 8.441], [5.655, 7.423, 8.829], [7.475, 0.87, 15.154], [6.182, 5.661, 17.732], [1.835, 3.989, 23.349], [6.169, 9.121, 17.272], [9.434, 5.876, 18.263], [4.274, 0.48, 23.399], [9.898, 0.56, 18.225], [1.106, 7.41, 19.519], [1.87, 2.243, 21.393], [8.486, 0.474, 19.662], [1.834, 0.489, 23.346], [7.086, 7.484, 23.35], [0.844, 4.481, 14.3], [5.711, 3.983, 21.876], [0.463, 3.986, 21.874], [8.38, 5.732, 22.974], [0.638, 2.131, 17.803], [7.295, 2.242, 19.32], [4.102, 7.356, 15.704], [1.909, 5.502, 19.237], [0.654, 3.94, 19.777], [4.276, 3.982, 23.4], [5.711, 0.482, 21.877], [9.524, 0.485, 23.402], [8.635, 9.58, 17.509], [1.872, 9.234, 21.392], [9.338, 9.847, 14.718], [9.527, 3.984, 23.399], [8.556, 7.752, 19.354], [8.629, 2.102, 17.714], [9.843, 2.237, 21.584], [5.943, 2.46, 17.795], [6.501, 3.52, 14.208], [8.378, 9.232, 22.975], [9.848, 9.237, 21.586], [4.595, 2.232, 21.586], [7.284, 9.272, 19.251], [3.245, 3.908, 19.526], [7.121, 5.735, 21.39], [9.846, 5.735, 21.58], [3.128, 0.546, 19.366], [4.729, 4.121, 18.167], [5.99, 7.556, 19.618], [9.895, 3.897, 17.853], [8.377, 2.234, 22.977], [4.596, 9.231, 21.584], [7.122, 9.229, 21.393], [7.086, 3.986, 23.346], [1.836, 7.483, 23.343], [7.674, 9.254, 15.684], [1.872, 5.731, 21.387], [9.9, 7.72, 17.544], [3.601, 8.774, 18.215], [4.596, 5.732, 21.584], [0.46, 0.488, 21.876], [5.961, 0.443, 19.644], [0.686, 0.506, 19.806], [5.94, 4.012, 19.795], [2.006, 9.318, 19.275], [2.044, 2.239, 19.243], [9.528, 7.482, 23.396], [8.405, 3.97, 19.358], [0.463, 7.483, 21.871], [5.714, 7.481, 21.877], [3.127, 5.731, 22.972], [3.126, 2.234, 22.975], [4.276, 7.481, 23.4], [7.57, 5.87, 19.281], [3.128, 9.231, 22.974], [7.12, 2.232, 21.394], [7.083, 0.483, 23.346], [4.912, 7.41, 17.51], [4.053, 8.559, 13.653], [2.416, 5.733, 15.771], [9.043, 4.352, 16.126], [8.447, 7.465, 16.073], [7.324, 2.951, 16.093], [1.092, 0.824, 11.027], [0.578, 7.011, 16.072], [6.098, 1.484, 13.192], [9.521, 5.938, 14.698], [8.244, 1.087, 12.772], [10.011, 1.977, 14.687], [2.822, 7.527, 12.205], [1.28, 4.781, 17.475], [3.318, 2.304, 17.499], [2.123, 2.377, 15.107], [4.668, 0.411, 17.756], [10.607, 4.228, 11.641], [3.544, 5.967, 18.046]]}, "notes_on_the_results": {"known_limit": "Where our DFT code holds a lanthanide's 4f shell in the core, it uses pslibrary's PAW files with an added f projector. That projector was set by agreement with VASP, so a repeat in VASP isn't wholly independent. "}, "run_times": ["melt and quench of 2 cells with the learned potential PET-MAD, 64 runs (162 atoms): 2,143 to 5,808 s each on 4 vCPUs (AMD EPYC, Intel Xeon).", "r²SCAN relaxation in our DFT code, 128 runs (162 atoms): 126 to 911 s each on 16 vCPUs (AMD EPYC, Intel Xeon).", "HSE06 single point in our DFT code, 4 runs (162 atoms): 661 to 1,191 s each on 16 vCPUs (AMD EPYC, Intel Xeon)."]}